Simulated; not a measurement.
{"formula": "KMn2InBr6", "space_group": "C2/c", "property": "relaxed structure and formation energy", "method": {"name": "r²SCAN+U+rVV10 (U = 1.7 eV on Mn)", "program": "dft", "known_error": "On oxides and halides with a U in our tests, it missed measured formation enthalpies by 0.03 eV per atom and volumes by 2% on average. Its competing phases and elements may have used any of our builds. Put on one zero, their energies agreed within 0.13 meV per atom in nine of ten, but about one magnetic run in fifty ended in another state."}, "notes": ["A learned potential took the relaxation's first steps, and DFT finished it. No distortion of lower symmetry was looked for, except any that an order of spins or orbitals brings, so the crystal may be unstable against one.", "The hull is built from a list of measured and predicted phases of these elements, in the same method. Most of those were relaxed by a learned potential and then loosely by DFT, which in a few left the potential's cell as it was.", "The energies of the metals with a U, and of O₂, F₂ and Cl₂, each have a shift that is fitted to measured formation enthalpies.", "A label such as Br1 counts that element's sites, in the structure's order.", "The formation energy is relative to bcc K, Mn's fitted energy, fcc In and solid Br₂.", "Our list of phases has no other structure of this formula, so none was compared.", "Its gap is called direct or indirect in the zone of the magnetic cell, which is twice as large as the crystal's primitive cell and folds its bands.", "In our tests on five chlorides and bromides, the gap in r²SCAN with a U was up to 1.5 eV too narrow.", "r²SCAN+U+rVV10 can choose the wrong magnetic order, or give one to a crystal that really has none."], "caution": "Some of these results are doubtful; see the notes after them.", "values": {"formation_energy_eV_per_atom": -1.225, "energy_above_hull_meV_per_atom": 88, "band_gap_eV": 2.87, "gap_is_direct": false, "least_direct_gap_eV": 2.92, "density_g_per_cm3": 3.76, "volume_Å3_per_atom": 32.84, "magnetic_order": "antiferromagnetic", "kind_of_order_is_decided_in_this_method": true, "net_moment_μB_per_formula_unit": 0.0, "dimensions_of_bonding": 3, "is_polar": false, "nearest_neighbours_Å": {"Mn–Br": 2.46, "In–Br": 3.15, "K–Br": 3.27}, "neighbours": {"K": "8 Br at 3.27 to 3.50 Å", "Mn": "4 Br (1 at 2.46, 1 at 2.48 and 2 at 2.60 Å) [MnBr₄ tetrahedron, angles 99 to 128°]", "In": "6 Br (2 at 3.15, 2 at 3.19 and 2 at 3.34 Å)", "Br1": "1 Mn at 2.46 Å, 2 In at 3.19 and 3.34 Å and 1 K at 3.33 Å", "Br2": "1 Mn at 2.48 Å, 1 In at 3.15 Å and 1 K at 3.27 Å", "Br3": "2 Mn at 2.60 Å (127° apart) and 2 K at 3.40 and 3.50 Å"}, "lowest_mixture_of_other_formulas": [{"formula": "MnInBr3", "space_group": "Pnma", "share_of_atoms": 0.5, "formation_energy_eV_per_atom": -1.054, "structure_is_from": "the Materials Project"}, {"formula": "KMnBr3", "space_group": "Pnma", "share_of_atoms": 0.5, "formation_energy_eV_per_atom": -1.572, "structure_is_from": "the Materials Project"}], "energy_above_that_mixture_meV_per_atom": 88}, "structure": {"cell": {"a": 15.003, "b": 11.749, "c": 7.695, "beta": 104.47}, "sites": [["K", "4e", 0, 0.176, 0.25], ["Mn", "8f", 0.2005, 0.1106, 0.741], ["In", "4e", 0, 0.5476, 0.25], ["Br", "8f", 0.1353, 0.3612, 0.1115], ["Br", "8f", 0.1346, 0.2931, 0.6054], ["Br", "8f", 0.1285, 0.0356, -0.0074]], "relaxed_in": "r²SCAN+U+rVV10 (U = 1.7 eV on Mn)", "before_relaxation": {"source": "a calculated one from the Alexandria database", "space_group": "C2/c", "cell": {"a": 14.779, "b": 13.684, "c": 7.691, "beta": 102.63}, "sites": [["K", "4e", 0, 0.1921, 0.25], ["Mn", "8f", 0.2079, 0.0886, 0.7645], ["In", "4e", 0, 0.5969, 0.25], ["Br", "8f", 0.1215, 0.401, 0.1646], ["Br", "8f", 0.1365, 0.2426, 0.6393], ["Br", "8f", 0.1405, 0.0462, 0.0386]]}}, "notes_on_the_results": {"notes": ["The crystal's relaxation moved far from the starting structure.", "Through its 4 Br, Mn shares corners with 2 Mn (Mn–Br–Mn 127°) and 3 In. Through its 6 Br, In shares edges with 2 In, and corners with 6 Mn. That count leaves out K.", "Occupations of the d shells' natural orbitals, out of 1 for each spin, with U = 1.7 eV on Mn: Mn, majority 1.00 × 4, 0.99 and minority 0.09, 0.07, 0.06, 0.04, 0.03."]}, "run_times": {"relaxation_and_ground_state": ["The learned potential PET-OMat, first guess at the structure, which DFT may not use (20 atoms): 10 s on 4 vCPUs (AMD EPYC).", "r²SCAN+U+rVV10 single point, 18 runs (spin-polarised): from 8 s (20 atoms, 12 k-points, light settings) to 26 s (40 atoms, 16 k-points, light settings) on 16 vCPUs (Intel Xeon), summing to 4.9 min.", "r²SCAN+U+rVV10 relaxation, 5 runs (spin-polarised): from 20 s (20 atoms, 18 k-points, 2 steps) to 81 s (40 atoms, 32 k-points, 4 steps) on 16 vCPUs (Intel Xeon), summing to 3.9 min.", "r²SCAN+U+rVV10 single point with band energies, 2 runs (40 atoms, 32 k-points, spin-polarised): 47 s (bands at 15 k-points) and 2.1 min (bands at 56 k-points) on 16 vCPUs (Intel Xeon).", "Together these used 3.1 vCPU-hours."]}}